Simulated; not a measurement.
{"formula": "K2AuSb", "space_group": "Cmcm", "property": "surface energy and band edges", "of": {"face": "(3 1 0)", "termination": "half a plane of K, with Sb at 1.82 Å, half a plane of K at 2.11 Å and 2 Au at 2.67 Å beneath it as cut"}, "method": {"name": "r²SCAN+rVV10 on a slab, with HSE06 for the band edges that are marked so", "program": "dft", "known_error": "In our tests on ten faces, ionisation energies were on average 0.4 eV off in HSE06 and 0.8 in r²SCAN, and up to 1.1 and 1.7 too low (MgO), and seven faces' affinities 0.3 and 0.4 eV off on average, and up to 0.9 and 1.2; the surface energy is untested."}, "notes": ["The cut isn't flat, but goes round some atoms.", "The slab is bare and stoichiometric. A learned potential (PET-OMat) chose its cut and starting positions, from which r²SCAN+rVV10 relaxed it, with its middle held. A reconstruction may have been missed.", "The values leave out spin–orbit coupling.", "The remaining notes are on the crystal's structure and ground state.", "Without spin–orbit coupling, a narrow gap in r²SCAN+rVV10 of a compound of Sb, Te, Hg or Tl can be too wide as well as too narrow."], "caution": "Some of these results are doubtful; see the notes after them.", "values": {"surface_energy_J_per_m2": 0.38, "ionisation_energy_eV": 2.21, "electron_affinity_eV": 1.02, "ionisation_energy_hse06_eV": 2.39, "electron_affinity_hse06_eV": 0.92, "gap_at_face_eV": 1.19, "tensile_surface_stress_averaged_over_directions_N_per_m": 0.2, "outer_atoms_move_out_from_slab_middle_A": {"K": -0.32}}, "structure": {"cell": {"a": 10.383, "b": 7.841, "c": 6.458}, "sites": [["K", "8g", 0.1701, 0.3329, 0.25], ["Au", "4a", 0, 0, 0], ["Sb", "4c", 0, 0.7308, 0.25]], "relaxed_in": "r²SCAN+rVV10", "starting_structure": "a calculated one from the Materials Project", "slab": {"atoms": 48, "thickness_A": 19.0, "surface_cell": {"a": 6.46, "b": 12.86, "gamma": 90.0}}}, "ground_state": {"method": "r²SCAN+rVV10", "program": "dft", "energy_above_hull_meV_per_atom": 0, "magnetic_order": "none"}, "notes_on_the_results": {"notes": ["Relaxing moves K atoms by up to 1.4 Å, so the values are of a face that has rearranged, and may no longer end as it was cut.", "The cut breaks 12.0 K–Sb (3.52 to 3.58 Å) bonds per nm², besides 19.3 K–K (3.86 to 4.26 Å) and 14.5 K–Au (4.01 Å) contacts, for the two new faces together.", "Another cut of this face gives 0.49 J/m²."]}, "run_times": {"this_property": ["The learned potential PET-OMat, first guess at the structure, which DFT may not use (8 atoms): 12 s on 4 vCPUs (AMD EPYC).", "The learned potential PET-OMat, screening and relaxations of candidate slabs, 3 runs (at most 128 atoms): from 50 s (1 face) to 6.8 min (14 faces) on 16 vCPUs (AMD EPYC), summing to 8.5 min.", "r²SCAN+rVV10 relaxation in a fixed cell, 8 runs (cell with vacuum): from 10 s (24 atoms, 9 k-points, 4 steps) to 68 s (48 atoms, 8 k-points, 7 steps) on 16 vCPUs, summing to 3.9 min.", "r²SCAN+rVV10 single point, 8 runs: from 9 s (8 atoms, 4×4×4 k-mesh) to 36 s (24 atoms, 12 k-points, cell with vacuum) on 4 vCPUs (AMD EPYC), summing to 2.7 min.", "r²SCAN+rVV10 single point, 8 runs (cell with vacuum): from 13 s (32 atoms, 6 k-points) to 36 s (48 atoms, 8 k-points) on 16 vCPUs, summing to 3.0 min.", "r²SCAN+rVV10 single point with band energies, 4 runs (cell with vacuum): from 34 s (32 atoms, 12 k-points, bands at 16 k-points) to 69 s (32 atoms, 16 k-points, bands at 16 k-points) on 16 vCPUs, summing to 3.7 min.", "r²SCAN+rVV10 single point with band energies, 2 runs (8 atoms, bands at 1 k-point): 7 s (32 k-points) and 8 s (64 k-points) on 4 vCPUs (AMD EPYC).", "HSE06 single point with band energies (8 atoms, 64 k-points, bands at 1 k-point): 28 s on 16 vCPUs (AMD EPYC).", "HSE06 single point, 4 runs (cell with vacuum): from 27 s (24 atoms, 4 k-points) to 2.4 min (32 atoms, 6 k-points) on 16 vCPUs, summing to 3.9 min.", "Together these used 6.5 vCPU-hours.", "These runs were for 4 cuts of its faces together."]}}